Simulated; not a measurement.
{"formula": "Sr3MgPtO6", "space_group": "R-3c", "property": "point defect", "of": {"defect": "F on O's site"}, "method": {"name": "HSE06 supercell at one k-point, with the atoms held where r²SCAN left them after a search in PBEsol, and corrected for its size", "program": "VASP 6.6.1, with our DFT code for the band gap and the permittivities, and pydefect 0.10.1 for the correction"}, "notes": ["Charges from +1 to −1 were calculated, in a supercell of 66 atoms whose images lie 9.6 Å apart. There, at one mean-value k-point, away from Γ, VASP relaxed twelve defect structures with PBEsol, and then, with r²SCAN, the best at each charge that the defect held. A relaxation stops, often at its first step in the second functional, once it is predicted to gain under 4 meV more in the first or 8 meV in the second, and that gain is counted. One that runs out of steps may have up to 50 meV left. The size correction (after Kumagai and Oba) uses a static permittivity of 11.6 to 11.9 by axis.", "Only the nearest neighbours are listed, so longer bonds may be left out.", "In such a compound of Pt, HSE06's gap may be too wide as well as too narrow, and the levels' depths err with it.", "The remaining notes are on the crystal's structure and ground state.", "In our tests on compounds of Rh, Ir, Pd, Pt or Au with oxygen or a halogen, the gap in r²SCAN was typically 30 to 50% narrower than HSE06's, which may itself be too wide."], "values": {"host_band_gap_eV": 4.49, "stable_charges": [1, 0, -1], "transition_levels": [{"charges": "+1/0", "above_valence_band_eV": 2.16, "below_conduction_band_eV": 2.33}, {"charges": "0/-1", "above_valence_band_eV": 2.51, "below_conduction_band_eV": 1.98}]}, "structure": {"cell": {"a": 9.637, "c": 11.114}, "sites": [["Sr", "18e", 0.3655, 0, 0.25], ["Mg", "6a", 0, 0, 0.25], ["Pt", "6b", 0, 0, 0], ["O", "36f", 0.0211, 0.1724, 0.3841]], "relaxed_in": "r²SCAN", "starting_structure": "a measured one from the Crystallography Open Database"}, "ground_state": {"method": "r²SCAN", "program": "our DFT code", "energy_above_hull_meV_per_atom": 0, "magnetic_order": "none"}, "notes_on_the_results": {"notes": ["VASP then ran HSE06 on three of the defect's structures and on the perfect cell, with the atoms held. Those are the states that were stable in r²SCAN or might become so, and the hybrid hasn't tested any other charge. The valence-band top is the perfect cell's highest level, moved by r²SCAN's step from its k-point to the true top, and the gap of 4.5 eV is HSE06's by our DFT code. These values leave out spin–orbit coupling, which narrows the ground state's gap by 0.07 eV.", "As the Fermi level rises through the gap, the defect's charge goes from +1 to 0, then −1. (+1/0) lies 2.16 eV above the valence-band top and 2.33 eV below the conduction-band bottom. (0/−1) lies 2.51 eV above the valence-band top and 1.98 eV below the conduction-band bottom.", "Counting from the valence-band top, the study from r²SCAN's energies, in the same gap, has (+1/0) at 2.20 eV; (0/−1) at 2.58 eV.", "At a charge of +1, it has 1 Pt at 2.10 Å, 1 Mg at 2.40 Å and 4 Sr at 2.53 to 2.82 Å, where O had 1 Pt at 2.03 Å, 1 Mg at 2.16 Å and 4 Sr at 2.47 to 2.72 Å. At a charge of 0, with one unpaired electron and 87% of the atoms' spin on one Pt and one O, it has 4 Sr at 2.33 to 2.92 Å, 1 Mg at 2.35 Å, 1 Pt at 2.43 Å and 1 O at 2.81 Å, where O had 1 Pt at 2.03 Å, 1 Mg at 2.16 Å, 4 Sr at 2.47 to 2.72 Å and 1 O at 3.00 Å, and lies 0.4 Å off the site. At a charge of −1, it has 1 Mg at 1.95 Å and 3 Sr at 2.37 to 2.48 Å, where O had 1 Pt at 2.03 Å, 1 Mg at 2.16 Å and 4 Sr at 2.47 to 2.72 Å (of which 2 Sr are now 3.92 to 4.03 Å away and 1 Pt is now 2.92 Å away), and lies 1.5 Å off the site."], "on_the_method": {"known_error": "Twenty donors' levels were 0.13 eV from measured ones on average, but the eight deeper than 0.1 eV were 0.3 off and the worst 1.2."}}, "run_times": {"this_property": ["Our DFT code, r²SCAN single point (22 atoms, 32 k-points): 12 s on 4 vCPUs (AMD EPYC).", "Our DFT code, HSE06 single point with band energies (22 atoms, 3×3×3 k-mesh, bands at 3 k-points): 65 s on 16 vCPUs (AMD EPYC).", "Our DFT code, r²SCAN single point with band energies (22 atoms, 80 k-points, bands at 4 k-points): 21 s on 4 vCPUs (AMD EPYC).", "Our DFT code, r²SCAN DFPT Γ-point phonons, permittivity and Born charges with their ground state (22 atoms, 32 k-points, further k-points of its own for the field's response): 38 s on 16 vCPUs (AMD EPYC).", "pydefect, finite-size charge corrections, 13 runs: 2 to 3 s each on 4 vCPUs (AMD EPYC), summing to 29 s.", "Its runs, timed or not, include those on the perfect crystal, and the semilocal search for the defect's structures."]}}